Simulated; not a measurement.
{"formula": "In2S3", "space_group": "R-3c", "property": "point defect", "of": {"defect": "F on S's site"}, "method": {"name": "HSE06 supercell at one k-point, with the atoms held where r²SCAN left them after a search in PBEsol, and corrected for its size", "program": "VASP 6.6.1, with our DFT code for the band gap and the permittivities, and pydefect 0.10.1 for the correction", "known_error": "Twenty donors' levels were 0.13 eV from measured ones on average, but the eight deeper than 0.1 eV were 0.3 off and the worst 1.2."}, "notes": ["Charges from +1 to −3 were calculated, in a supercell of 50 atoms whose images lie 9.6 Å apart. There, at one mean-value k-point, away from Γ, VASP relaxed 19 defect structures with PBEsol, and then, with r²SCAN, the best at each charge that the defect held. A relaxation stops, often at its first step in the second functional, once it is predicted to gain under 4 meV more in the first or 8 meV in the second, and that gain is counted. One that runs out of steps may have up to 50 meV left. The size correction (after Kumagai and Oba) uses a static permittivity of 17 to 22 by axis.", "Only the nearest neighbours are listed, so longer bonds may be left out.", "A shallow level's depth isn't the hybrid's own, since the model takes its mass and permittivity from the study in r²SCAN.", "The remaining notes are on the crystal's structure and ground state.", "The measured crystal that matches it was made under high pressure, and may be only metastable at normal pressure.", "A real form can lie above another if it is made at high pressure or temperature. DFT can also misrank two forms, as r²SCAN puts rutile above anatase, and hcp Co above bcc."], "caution": "Some of these results are doubtful; see the notes after them.", "values": {"host_band_gap_eV": 1.39, "stable_charges": [1, 0], "transition_levels": [{"charges": "+1/0", "above_valence_band_eV": 1.39, "below_conduction_band_eV": 0.0, "kind": "shallow donor"}]}, "structure": {"cell": {"a": 6.6, "c": 17.729}, "sites": [["In", "12c", 0, 0, 0.1456], ["S", "18e", 0.2996, 0, 0.25]], "relaxed_in": "r²SCAN", "starting_structure": "a measured one from the Crystallography Open Database"}, "ground_state": {"method": "r²SCAN", "program": "our DFT code", "energy_above_hull_meV_per_atom": 21, "magnetic_order": "none"}, "notes_on_the_results": {"notes": ["VASP then ran HSE06 on two of the defect's structures and on the perfect cell, with the atoms held. Those are the states that were stable in r²SCAN or might become so, and the hybrid hasn't tested any other charge. The valence-band top is the perfect cell's highest level, moved by r²SCAN's step from its k-point to the true top, and the gap of 1.4 eV is HSE06's by our DFT code.", "As the Fermi level rises through the gap, the defect's charge goes from +1 to 0. (+1/0) is shallow: no deeper state of its electron was found, and a hydrogen-like model with a calculated band mass of 0.12 free-electron masses binds it by under 0.01 eV. No negative state was found to be stable in the gap.", "Counting from the valence-band top, the study from r²SCAN's energies, in the same gap, has (+1/0) shallow, under 0.01 eV from the conduction-band bottom by a hydrogen-like model.", "At a charge of +1, it has 2 In at 2.27 Å, where S had 4 In at 2.57 to 2.71 Å (of which 2 In are now 3.22 to 3.27 Å away), and lies 0.4 Å off the site.", "In HSE06 some of the charge is in a band at a charge of 0, so that state is left out.", "These further numbers aren't settled. A state at a charge of 0 isn't counted, since some of the charge is in a band. If it is counted, then by HSE06's own states, at +1 and 0, (+1/0) lies 1.09 eV inside the conduction band. The energy of so spread an electron depends on the cell. At its one k-point, the perfect crystal's lowest empty level lies 1.41 eV above the conduction-band bottom, and the electron gains up to 0.12 eV by exchange with itself.", "The remaining notes are on the crystal's structure and ground state.", "The crystal lies 21 meV per atom above another structure of this formula, a measured one (COD 4000813) in space group I4_1/amd.", "At its size, the gap in r²SCAN is typically 20 to 40% too narrow, by our tests, and can be under half the real one."]}, "run_times": {"this_property": ["Our DFT code, r²SCAN single point (10 atoms, 50 k-points): 3 s on 4 vCPUs (AMD EPYC 9R45).", "Our DFT code, HSE06 single point with band energies (10 atoms, 4×4×4 k-mesh, bands at 2 k-points): 26 s on 16 vCPUs (AMD EPYC).", "Our DFT code, r²SCAN single point with band energies (10 atoms, 108 k-points, bands at 4 k-points): 4 s on 4 vCPUs (AMD EPYC 9R45).", "Our DFT code, r²SCAN DFPT Γ-point phonons, permittivity and Born charges with their ground state (10 atoms, 100 k-points, 8×8×8 k-mesh for the density and further k-points of its own for the field's response): 2.5 min on 4 vCPUs (Intel Xeon 6975P-C).", "pydefect, finite-size charge corrections, 24 runs: 2 to 3 s each on 4 vCPUs, summing to 52 s.", "Its runs, timed or not, include those on the perfect crystal, and the semilocal search for the defect's structures."]}}